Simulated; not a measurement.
{"title": "A matched pair for the selective deposition of Ru: Ru(tmm)(CO)₃, with SiMe₂(nBu)(NMe₂) as the inhibitor, on TiN(100) and on SiO₂", "precursor": "Ru(tmm)(CO)₃ [tricarbonyl(trimethylenemethane)ruthenium]", "inhibitor": "SiMe₂(nBu)(NMe₂) [butyl(dimethylamino)dimethylsilane]", "co-reactant": "H₂ [hydrogen]", "series": ["Selective deposition: each precursor, after SiMe₂(nBu)(NMe₂) [butyl(dimethylamino)dimethylsilane], on two surfaces. The first is bare TiN(100), and the second is amorphous SiO₂ with 4.1 OH per nm²", "Selective deposition: Ru(tmm)(CO)₃ [tricarbonyl(trimethylenemethane)ruthenium], after each inhibitor, on two surfaces. The first is bare TiN(100), and the second is amorphous SiO₂ with 4.1 OH per nm²"], "method": "Plane-wave PAW DFT, on periodic slabs. Learned potentials quenched any glass and proposed the poses and paths, and r²SCAN+rVV10 refined the lowest, so it gives the structures, bond lengths and charges. The other functionals' energies are single points on those structures, with hybrids only where the slab has a gap. A lower pose or path may exist, and only a few sorts of first reaction were searched. On a layer those were up to three sorts at what is left of the surface, and one attack on the inhibitor.", "known_errors": "Such calculations failed our test of whether they predict a measured selectivity. A kinetic rule, which we fixed beforehand, turned their energies into a call of growth on one surface, on the other, or with no selectivity. It was right for 22 of 50 published cases (44%), where always saying “no selectivity” is right for 25. Of the 25 selective cases it got 6 and had 3 backwards, and it called 9 of the other 25 selective. Where all the functionals agreed it was right for 19 of 38. On 24 further cases it got 11, as does that same guess. This tests the slabs, the energies and that rule together, and says nothing of any one energy's accuracy. The simpler comparisons of rates that are given here weren't tested themselves, and neither they nor the methods' agreement should be read as a forecast of whether or where a film grows. Each surface is one small, ideal patch, which is taken to stay as it is. A rate is that of the most reactive site that was found, however scarce, so a face with few such sites can seem as reactive as one with many. Steps, grain boundaries, dirt, later reactions, the precursor's decomposition in the gas and the growth of nuclei are left out, so a ratio of first steps' rates isn't a film's selectivity. This method's transition states missed our check against measurements: r²SCAN+rVV10 put 18 of 19, mostly of small molecules on silicon and metals, lower against the gas than experiments do, and was off by 0.38 eV on average (76% of their mean size, or 3.7 decades in a rate at 250 °C), and rev-vdW-DF2 by 0.30 eV (59%). A second check judged r²SCAN+rVV10's mean errors by pass marks that we fixed beforehand. Its measurements are mostly of small molecules, and its desorptions mostly of weakly bound ones, near 200 K. The 55 free-energy barriers to desorption from metals were 22% off, mostly too high, which passes, but is no better than guessing one value for all (rev-vdW-DF2 was 30% off, mostly too low, and misses). Without Au and Ag r²SCAN+rVV10's error is 32%, which would miss. The 31 on bare oxides and graphite were 18% off, which passes (rev-vdW-DF2 was 29% off, and misses). The 20 prefactors of desorption were 1.5 decades off, mostly too high, which only just passes, but is no better than guessing one value for all. The 16 free-energy barriers to a first reaction on metals were 26% off, mostly too low, which misses (rev-vdW-DF2 was 26% off, mostly too low, and misses). The 14 free-energy barriers to a layer's decomposition on metals were 51% off, mostly too high, which misses, and is no better than guessing one value for all (rev-vdW-DF2 was 50% off, and misses). The worst was four times too high, in a perfect layer that left its fragments no free site, and 3 more layers gave no value. The 10 chances that a precursor reacts at a collision were 4.2 decades off, too high in 8, which misses, and is no better than guessing one value for all (rev-vdW-DF2 was 4.0 decades off, too high in 8, and misses). About half of those references are our estimates from the dose that saturates a face, whereas the calculation is for its best site. The 12 chances that H₂ or CH₄ reacts at a collision with a metal were 1.6 decades off, too high in 12, which passes (rev-vdW-DF2 was 1.0 decades off, too high in 10, and passes). The 43 full layers' densities were 27% off, which misses. On metals the outcome was right for 42 of 43 molecules that react on heating, and 18 of 27 that leave whole, which misses. Another 5 of its slowest cases hadn't ended. No rate was checked for a precursor of Mo, Ru or Hf, on a native oxide, or for any precursor on a layer. The SiO₂ slab isn't in its lowest form. The values here count from the slab as it was prepared, unless they say otherwise.", "definitions": "Energies are electronic ones, in eV, with no zero-point term. A binding energy, a top and a reaction energy count from the surface and the molecule apart, and are negative where they lie lower. A reaction's top is its highest saddle, or what stands in for one, and its products may lie higher still. Its barrier is that top above the whole molecule's bound state, as it's given. No barrier was searched between that state and the gas or a path's start, so the desorption barrier is taken as the binding's size. A reaction's values are those of the site where its path was followed, and its product may lie lower at another. A table of the fastest reaction's rates takes each method's own fastest at each temperature. But on a layer each reaction's way in from the gas was followed too, and gives the top where it's the harder step. A layer's loss counts from the intact layer, with any co-reactant apart. It's that of one of the better-held molecules, so a weaker one may go sooner, and the last ones later. A method that has no value for it is given r²SCAN+rVV10's in the fates. Those and the uptakes are a freshly dosed layer's, before any co-reactant. A star marks what is bound to the surface, and ·H a molecule or ligand that has taken up a hydrogen.", "rates": {"about": "Rates are by transition-state theory, from each named method's energies on r²SCAN+rVV10's structures, with a value for each temperature. The spread is the range of the methods' logarithms. rev-vdW-DF2 and optB88-vdW are close kin, so their agreement shows little. Gases are ideal, with their translation, rigid rotation, symmetry number and spin. Calculated vibrations are r²SCAN+rVV10's harmonic ones, of the whole molecule and of the surface's light atoms that it engages. A small imaginary one counts as real, and any under 50 cm⁻¹ is raised to that. Estimated vibrations come from a rule of ours, which turns a gas's rigid motions into soft vibrations and is fitted to calculated ones, so their prefactors are only typical ones. On 919 calculated states, most of them outside that fit, it misses the free energy's thermal part by 12% on average (about 13-fold in a rate at 280 °C), and by far more with bulky ligands, so it's shifted to match a like calculated state where there is one. For a bulky precursor that is bonded or reacting on an insulator's layer, that shift instead comes from fits of ours to how tightly its structure is held, made on about 4,000 calculated states. With each face left out in turn, they miss those states' thermal part by 5% on average (about threefold in a rate at 250 °C). They're less sure in the most crowded states, and at a top that is no saddle. Every site is taken to cover 0.2 nm², to match the calculated one, to ignore its neighbours and to trap each molecule that strikes it while it's empty. Desorption follows from that by detailed balance. “At once” marks a constant over kT/h, about 10¹³ s⁻¹, where this theory fails and no spread is given. A reaction's rate is how fast an unreacted site is converted for good, if that were its only reaction. A product can fall back until its by-product leaves, or until a further step uses it up, which is assumed to take a second. Only the time that a site spends unreacted is counted, so a rate can exceed that step's. A layer's group that leaves as a molecule counts as lost only once it's in the gas. An H atom that splits off an arriving molecule on a metal is assumed not to return. The rate includes the wait for a molecule, so it can't exceed the collisions, and methods that all reach that limit may still differ on the barrier. Tunnelling, other conformers and a weakly bound molecule's free gliding are left out, so the spread isn't the whole error. These are single steps on an ideal face, and not rates of growth.", "celsius": [150, 250, 350], "pressures_Pa": {"precursor": 10, "inhibitor": 100, "co-reactant": 100}}, "surfaces": {"TiN(100)": {"is": "bare TiN(100)", "work_function_eV": {"r²SCAN+rVV10": 2.79}}, "SiO₂": {"is": "amorphous SiO₂ with 4.1 OH per nm²", "note": "This is one patch of 1.5 nm² of one glass, whose sites differ from each other and from other patches'. It has strained small rings, and hollows about 5 Å deep.", "its_form_here": "These are the values of another form of the surface, 0.02 eV below the prepared one in r²SCAN+rVV10, to which it relaxed once a molecule was taken off.", "slab's_band_edges_from_the_vacuum_eV": {"r²SCAN+rVV10": {"highest_filled": -7.92, "lowest_empty": -1.73}, "HSE06-D3(BJ)": {"highest_filled": -8.86, "lowest_empty": -1.55}}}}, "precursor_on_the_clean_surfaces": {"TiN(100)": {"cell": "1.16 nm², 104 atoms before the gas, 3×3 k-points and 540 eV", "whole_molecule": {"held_by": "2 bonds between its C and the face's Ti and 3 bonds between its O and the face's Ti", "shortest_distances_Å": {"its C to the face's Ti": 2.13, "its O to the face's Ti": 2.13}, "its_most_stretched_bond": "C–O, by 8%", "bader_charge_of_the_bound_molecule_e": -1.15, "binding_energy_eV": {"r²SCAN+rVV10": -1.53, "rev-vdW-DF2": -1.04, "optB88-vdW": -1.26, "spread": "0.49 eV (32%)"}, "vibrations": "calculated", "desorption": {"log10_prefactor_per_second_at_250_C": 19.3, "log10_rate_constant_per_second": {"r²SCAN+rVV10": [1.7, 5.1, 7.4], "rev-vdW-DF2": [7.6, 9.9, 11.4], "optB88-vdW": [5.0, 7.8]}}}, "fastest_reaction_by_r²SCAN+rVV10_at_250_C": {"equation": "Ru(tmm)(CO)₃ → Ru(tmm)(CO)₂* + CO*", "doubts": ["Some of these results are doubtful; see the notes after them."], "sort": "scission of its Ru–CO bond", "lengths_at_its_top_Å": {"Ru–C, parting": 2.74}, "bader_charge_of_the_gas's_atoms_at_its_end_e": -1.15, "reaction_energy_eV": {"r²SCAN+rVV10": -1.75, "rev-vdW-DF2": -1.32, "optB88-vdW": -1.57, "spread": "0.43 eV (25%)"}, "vibrations": "calculated", "log10_prefactor_per_second_at_250_C": 13.1, "notes_on_the_results": {"doubts": ["By r²SCAN+rVV10 at 250 °C its product mostly falls back, so its rate rests on the assumed further step, and would be higher if that is quicker, as when its parts move apart on the metal or one of them desorbs.", "Its reaction energy is that of a lower form of the product, to which no way was calculated."]}}, "other_reactions": [{"equation": "Ru(tmm)(CO)₃ → RuC₇H₆O₃*, with new covalent bonds", "r²SCAN+rVV10": {"reaction_energy_eV": -1.32}, "notes_on_the_results": {"doubts": ["At 250 °C its product mostly falls back."]}}, {"equation": "Ru(tmm)(CO)₃ → C₇H₅O₃Ru* + H*, by C–H scission, with the H going to the face's N", "r²SCAN+rVV10": {"reaction_energy_eV": 0.11}, "notes_on_the_results": {"doubts": ["At 250 °C its product mostly falls back."]}}]}, "SiO₂": {"cell": "1.45 nm², 101 atoms before the gas, 1×1 k-points and 540 eV", "whole_molecule": {"held_by": "1 hydrogen bond between its O and the face's H", "shortest_distances_Å": {"its O to the face's H": 2.04}, "bader_charge_of_the_bound_molecule_e": 0.04, "binding_energy_eV": {"r²SCAN+rVV10": -0.86, "rev-vdW-DF2": -0.73, "optB88-vdW": -1.06, "HSE06-D3(BJ)": -0.93, "ωB97M-V": -0.89, "spread": "0.33 eV (38%)"}, "vibrations": "calculated", "desorption": {"log10_prefactor_per_second_at_250_C": 17.6, "log10_rate_constant_per_second": {"r²SCAN+rVV10": [10.5, 11.6], "rev-vdW-DF2": [10.3, 11.7, 12.7], "optB88-vdW": [6.3, 8.5, 9.9], "HSE06-D3(BJ)": [7.9, 11.0], "ωB97M-V": [8.4, 10.2, 11.4]}}}, "fastest_reaction_by_r²SCAN+rVV10_at_250_C": {"equation": "O–H* + Ru(tmm)(CO)₃ → O–Ru(CO)₃(tmm·H)*", "doubts": ["Some of these results are doubtful; see the notes after them."], "sort": "addition of the face's O–H to its tmm ligand and its Ru", "lengths_at_its_top_Å": {"O–H, parting": 1.51, "H–C, forming": 1.3, "Ru–O, forming": 3.41}, "bader_charge_of_the_gas's_atoms_at_its_end_e": 0.73, "reaction_energy_eV": {"r²SCAN+rVV10": -1.23, "rev-vdW-DF2": -1.05, "optB88-vdW": -1.39, "HSE06-D3(BJ)": -1.19, "ωB97M-V": -1.33, "spread": "0.34 eV (28%)"}, "vibrations": "calculated", "log10_prefactor_per_second_at_250_C": 12.0, "notes_on_the_results": {"doubts": ["By r²SCAN+rVV10 at 250 °C its product mostly falls back, so its rate rests on the assumed further step, and would be higher if that is quicker.", "Its reaction energy is that of a lower form of the product, to which no way was calculated."]}}, "other_reactions": [{"equation": "Ru(tmm)(CO)₃ → Ru(tmm)(CO)₂* + CO", "doubts": ["Some of these results are doubtful; see the notes after them."], "r²SCAN+rVV10": {"reaction_energy_with_the_by_product_in_the_gas_eV": 0.93}, "notes_on_the_results": {"doubts": ["Its saddle is very loose, or another motion's."]}}]}}, "inhibitor_on_the_clean_surfaces": {"TiN(100)": {"cell": "1.16 nm², 104 atoms before the gas, 3×3 k-points and 510 eV", "doubts": ["Some of these results are doubtful; see the notes after them."], "whole_molecule": {"held_by": "1 bond between its N and the face's Ti", "shortest_distances_Å": {"its N to the face's Ti": 2.55}, "its_most_stretched_bond": "Si–N, by 3%", "bader_charge_of_the_bound_molecule_e": -0.1, "binding_energy_eV": {"r²SCAN+rVV10": -1.53, "rev-vdW-DF2": -1.24, "optB88-vdW": -1.51, "spread": "0.29 eV (19%)"}, "vibrations": "calculated", "desorption": {"log10_prefactor_per_second_at_250_C": 20.5, "log10_rate_constant_per_second": {"r²SCAN+rVV10": [3.2, 6.5, 8.7], "rev-vdW-DF2": [6.7, 9.3, 11.1], "optB88-vdW": [3.5, 6.7, 8.9], "spread": [3.5, 2.8, 2.4]}}}, "fastest_reaction_by_r²SCAN+rVV10_at_250_C": {"equation": "SiMe₂(nBu)(NMe₂) → C₈H₂₀NSi* + H*, by C–H scission, on the face's metal atoms", "doubts": ["Some of these results are doubtful; see the notes after them."], "sort": "scission of one of its C–H bonds on the face's metal atoms", "lengths_at_its_top_Å": {"C–H, parting": 1.67}, "bader_charge_of_the_gas's_atoms_at_its_end_e": -1.13, "reaction_energy_eV": {"r²SCAN+rVV10": -1.37, "rev-vdW-DF2": -0.84, "optB88-vdW": -1.2, "spread": "0.53 eV (39%)"}, "vibrations": "calculated", "log10_prefactor_per_second_at_250_C": 12.3, "notes_on_the_results": {"doubts": ["On its path the molecule comes near its periodic image, so the values include that contact."]}}, "other_reactions": [{"equation": "SiMe₂(nBu)(NMe₂) → C₈H₂₀NSi* + H*, by C–H scission, with the H going to the face's N", "doubts": ["Some of these results are doubtful; see the notes after them."], "r²SCAN+rVV10": {"reaction_energy_eV": -0.71}, "notes_on_the_results": {"doubts": ["At 250 °C its product mostly falls back.", "On its path the molecule comes near its periodic image, so the values include that contact."]}}, {"equation": "SiMe₂(nBu)(NMe₂) → SiMe₂(nBu)* + NMe₂*", "doubts": ["Some of these results are doubtful; see the notes after them."], "r²SCAN+rVV10": {"reaction_energy_eV": -0.62}, "notes_on_the_results": {"doubts": ["At 250 °C its product mostly falls back.", "On its path the molecule comes near its periodic image, so the values include that contact.", "Its reaction energy is that of a lower form of the product, to which no way was calculated."]}}], "notes_on_the_results": {"doubts": ["The bound molecule comes within 2.4 Å of its periodic image, so its energy includes that contact."]}}, "SiO₂": {"cell": "1.45 nm², 101 atoms before the gas, 1×1 k-points and 540 eV", "whole_molecule": {"held_by": "1 hydrogen bond between its N and the face's H", "shortest_distances_Å": {"its N to the face's H": 1.46}, "its_most_stretched_bond": "Si–N, by 4%", "binding_energy_eV": {"r²SCAN+rVV10": -1.21, "rev-vdW-DF2": -1.17, "optB88-vdW": -1.47, "HSE06-D3(BJ)": -1.28, "ωB97M-V": -1.17, "spread": "0.30 eV (25%)"}, "vibrations": "calculated", "desorption": {"log10_prefactor_per_second_at_250_C": 19.7, "log10_rate_constant_per_second": {"r²SCAN+rVV10": [6.0, 8.6, 10.4], "rev-vdW-DF2": [6.5, 9.0, 10.7], "optB88-vdW": [2.8, 6.1, 8.2], "HSE06-D3(BJ)": [5.1, 7.9], "ωB97M-V": [6.4, 9.0, 10.7]}}}, "fastest_reaction_by_r²SCAN+rVV10_at_250_C": {"equation": "O–H* + SiMe₂(nBu)(NMe₂) → O–SiMe₂(nBu)* + HNMe₂", "sort": "exchange of its NMe₂ with the face's O–H", "lengths_at_its_top_Å": {"O–H, parting": 1.63, "H–N, forming": 1.02, "Si–O, forming": 1.86}, "reaction_energy_with_the_by_product_in_the_gas_eV": {"r²SCAN+rVV10": -1.2, "rev-vdW-DF2": -1.11, "optB88-vdW": -1.33, "HSE06-D3(BJ)": -1.29, "ωB97M-V": -1.23, "spread": "0.22 eV (18%)"}, "desorption_barrier_of_the_by_product_eV": {"r²SCAN+rVV10": 0.33, "rev-vdW-DF2": 0.29, "optB88-vdW": 0.4, "HSE06-D3(BJ)": 0.33, "ωB97M-V": 0.34, "spread": "0.11 eV (33%)"}, "vibrations": "calculated", "log10_prefactor_per_second_at_250_C": 11.9}, "other_reactions": [{"equation": "SiMe₂(nBu)(NMe₂) → SiC₈H₂₁N(H)*, with what it took from the face in brackets", "doubts": ["Some of these results are doubtful; see the notes after them."], "r²SCAN+rVV10": {"reaction_energy_eV": -1.52}, "notes_on_the_results": {"doubts": ["At 250 °C its product mostly falls back.", "Its saddle is very loose, or another motion's."]}}]}}, "inhibitor_layers": {"TiN(100)": {"form": "a layer of SiC₈H₂₀N from SiMe₂(nBu)(NMe₂), held by C–Ti and N–Ti bonds (SiMe₂(nBu)(NMe₂) → SiC₈H₂₀N* + ½ H₂)", "molecules_in_the_cell": 3, "molecules_per_nm2": 1.7, "height_Å": 6.1, "bonds_to_the_face": {"C–Ti": {"for_each_molecule": 1.0, "mean_Å": 2.22}, "N–Ti": {"for_each_molecule": 1.0, "mean_Å": 2.45}}, "share_of_the_face_hidden_from_above": 0.88, "widest_opening_from_above_Å": 2.2, "widest_opening_with_one_missing_Å": 6.0, "energy_of_adding_the_first_eV": {"r²SCAN+rVV10": -1.32, "rev-vdW-DF2": -0.94, "optB88-vdW": -1.22, "spread": "0.38 eV (29%)"}, "notes_on_the_results": {"doubts": ["By r²SCAN+rVV10 this form wouldn't be taken up in 100 s at 100 Pa and then stay for a second, between 100 and 300 °C, so the layer may not form."]}}, "SiO₂": {"form": "a layer of SiC₆H₁₅ from SiMe₂(nBu)(NMe₂), held by Si–O bonds, in place of some of the face's H (SiMe₂(nBu)(NMe₂) + H* → SiC₆H₁₅* + C₂H₇N)", "molecules_in_the_cell": 3, "molecules_per_nm2": 2.1, "height_Å": 4.3, "bonds_to_the_face": {"Si–O": {"for_each_molecule": 1.0, "mean_Å": 1.68}}, "share_of_the_face_hidden_from_above": 0.86, "widest_opening_from_above_Å": 1.8, "widest_opening_with_one_missing_Å": 5.6, "face's_protons_left_in_the_cell": {"O–H": 3}, "energy_of_adding_the_first_eV": {"r²SCAN+rVV10": -1.31, "rev-vdW-DF2": -1.19, "optB88-vdW": -1.46, "HSE06-D3(BJ)": -1.39, "ωB97M-V": -1.35, "spread": "0.27 eV (21%)"}, "loss_by_heat": {"equation": "C₆H₁₅OSi* + H* → C₆H₁₆OSi", "doubts": ["Some of these results are doubtful; see the notes after them."], "reaction_energy_with_the_by_product_in_the_gas_eV": {"r²SCAN+rVV10": 2.97, "rev-vdW-DF2": 2.71, "optB88-vdW": 3.21, "HSE06-D3(BJ)": 3.0, "ωB97M-V": 3.1, "spread": "0.50 eV (17%)"}, "vibrations": "calculated and estimated", "log10_rate_per_molecule_per_second": {"r²SCAN+rVV10": [-14.3, -7.8, -3.7], "rev-vdW-DF2": [-11.2, -5.3, -1.9], "optB88-vdW": [-17.1, -10.1, -5.3], "HSE06-D3(BJ)": [-14.7, -8.1, -3.7], "ωB97M-V": [-15.8, -9.0, -4.5], "spread": [5.9, 4.8, 3.4]}, "notes_on_the_results": {"doubts": ["A stretch of its way has no located saddle, and a higher one may lie there.", "Its top has no imaginary vibration among the atoms that were moved, so it's very flat, or needs more of the face to move.", "One of its bonds parts where no saddle was located, so its saddle is that of another stage."]}}, "loss_by_H₂": {"equation": "C₆H₁₅Si* + H₂ → C₆H₁₆Si + H*", "reaction_energy_with_the_by_product_in_the_gas_eV": {"r²SCAN+rVV10": 1.74, "rev-vdW-DF2": 1.66, "optB88-vdW": 2.01, "HSE06-D3(BJ)": 1.72, "ωB97M-V": 1.81, "spread": "0.35 eV (20%)"}, "vibrations": "calculated", "log10_rate_per_molecule_per_second": {"r²SCAN+rVV10": [-27.4, -21.5, -17.6], "rev-vdW-DF2": [-26.2, -20.6, -16.8], "optB88-vdW": [-26.7, -21.0, -17.1], "HSE06-D3(BJ)": [-27.3, -21.5, -17.5], "ωB97M-V": [-28.8, -22.7, -18.5], "spread": [2.6, 2.1, 1.7]}}}}, "precursor_on_a_full_layer": {"TiN(100)": "It wasn't calculated, since this layer isn't shown to stay at any of these temperatures, by any of the methods.", "SiO₂": {"cell": "1.45 nm², with 164 atoms in the slab and its layer, 1×1 k-points and a cutoff of 540 eV", "not_searched": ["No attack on the inhibitor was searched, since none of the usual sorts suits it and this precursor.", "The products of loss of its CO to the gas didn't keep their bonds as DFT relaxed them."], "whole_molecule": {"held_by": "no bond or hydrogen bond, going by distances", "shortest_distances_Å": {"its C to an inhibitor's H": 2.71}, "height_of_its_Ru_above_the_undisturbed_layer's_highest_heavy_atom_Å": 1.2, "bader_charge_of_the_bound_molecule_e": -0.01, "binding_energy_eV": {"r²SCAN+rVV10": -0.42, "rev-vdW-DF2": -0.39, "optB88-vdW": -0.59, "HSE06-D3(BJ)": -0.45, "ωB97M-V": -0.47, "spread": "0.20 eV (48%)"}, "vibrations": "estimated", "desorption": {"log10_rate_constant_per_second": {"r²SCAN+rVV10": ["at once", "at once", "at once"], "rev-vdW-DF2": ["at once", "at once", "at once"], "optB88-vdW": [11.9, 13.0, "at once"], "HSE06-D3(BJ)": ["at once", "at once", "at once"], "ωB97M-V": ["at once", "at once", "at once"]}}}}}, "precursor_on_a_layer_with_one_molecule_missing": {"TiN(100)": "It wasn't calculated, since this layer isn't shown to stay at any of these temperatures, by any of the methods.", "SiO₂": {"cell": "1.45 nm², with 143 atoms in the slab and its layer, 1×1 k-points and a cutoff of 540 eV", "not_searched": ["No attack on the inhibitor was searched, since none of the usual sorts suits it and this precursor."], "whole_molecule": {"held_by": "no bond or hydrogen bond, going by distances", "shortest_distances_Å": {"its C to the face's H": 2.35}, "height_of_its_Ru_above_the_undisturbed_layer's_highest_heavy_atom_Å": -1.8, "bader_charge_of_the_bound_molecule_e": 0.02, "binding_energy_eV": {"r²SCAN+rVV10": -0.68, "rev-vdW-DF2": -0.57, "optB88-vdW": -0.88, "HSE06-D3(BJ)": -0.73, "ωB97M-V": -0.74, "spread": "0.31 eV (46%)"}, "vibrations": "estimated", "desorption": {"log10_prefactor_per_second_at_250_C": 17.6, "log10_rate_constant_per_second": {"r²SCAN+rVV10": [10.8, 12.1, 13.0], "rev-vdW-DF2": [12.1, "at once", "at once"], "optB88-vdW": [8.4, 10.2, 11.4], "HSE06-D3(BJ)": [10.2, 11.6, 12.6], "ωB97M-V": [10.1, 11.5, 12.5], "spread": [3.7, null, null]}}}, "other_reactions": [{"equation": "Ru(tmm)(CO)₃ → Ru(tmm)(CO)₂* + CO", "r²SCAN+rVV10": {"reaction_energy_with_the_by_product_in_the_gas_eV": 1.08}}]}}, "comparison": {"about": "These are calculated steps on ideal slabs, and no forecast of whether or where a film grows, even where the methods agree. A rule that we built on such steps called 22 of 50 published cases of selective deposition rightly (44%), where always saying “no selectivity” gets 25. What follows comes from the same states as the rates above. The precursor's uptake is how often an empty site gains it for at least a second. Where the bound molecule stays that long, every collision is assumed to count, less any that a calculated saddle before that state turns back. Otherwise it's the collisions times the chance of its likeliest reaction that leaves its central atom there. It has a range where a product can fall back or carry that atom off, or where the whole molecule, if it ignored its neighbours, would fill most sites but leaves within a second, as the further step that uses that state up takes a second or no time. Where r²SCAN+rVV10 has a by-product leave within that second, its calculated exit is the further step, and gives no range. By our own criterion the inhibitor stays where a lone molecule takes the layer's form within 100 s at 100 Pa, and then can't return to the gas within a second. A form that loses an H to a metal, or an acidic one to a bare metallic nitride's N or a metal's adsorbed O (whose hop to the metal is assumed), stays instead unless it's over 0.2 eV uphill in free energy, with that H adsorbed or gone as H₂ at 0.1 Pa, and always where we lack the H's energy. The layer is then taken to be complete, unless heat removes one of its molecules, or takes one over the top of a scission on a metal (other than a β hydrogen's), within a second, which may only thin it, and the precursor then has no rate. Nor has it where a form that wouldn't last crosses such a top, or loses one of two fragments other than H, sooner than it returns to the gas. Otherwise, where no form stays the surface is taken to be clean, though a few molecules may still break there, and where only another form does, whose layer wasn't calculated, the precursor has no rate. A layer is full by our own cut-off on what a further molecule gains, and a missing molecule's site is as it was before the inhibitor came. Further bonds, cross-links and reactions of a molecule's leftover ligands are left out, and only a few sorts of loss were searched. A form that has given off a by-product is assumed not to return, though on a hydroxylated oxide it might, by taking a neighbouring OH's proton.", "the_inhibitor's_fate": {"TiN(100)": {"rev-vdW-DF2": ["reacts too slowly to stay", "reacts too slowly to stay", "reacts too slowly to stay"], "optB88-vdW": ["reacts too slowly to stay", "reacts too slowly to stay", "reacts too slowly to stay"]}, "SiO₂": {"r²SCAN+rVV10": ["stays", "stays", "stays"], "rev-vdW-DF2": ["stays", "stays", "stays"], "optB88-vdW": ["stays", "stays", "stays"], "HSE06-D3(BJ)": ["stays", "stays", "stays"], "ωB97M-V": ["stays", "stays", "stays"]}}, "log10_of_the_precursor's_uptake_on_TiN(100)_over_that_on_SiO₂": {"without the inhibitor": {"r²SCAN+rVV10": [7.6, "6.8 to 8.0", "3.2 to 9.5"], "rev-vdW-DF2": ["5.3 to 7.1", "2.6 to 7.3", "0.3 to 8.0"], "optB88-vdW": [4.2, "1.8 to 5.7", "-0.4 to 6.8"], "spread": [3.4, 5.0, 3.6]}}, "at_250_C": {"the inhibitor": "By r²SCAN+rVV10, on TiN(100) the inhibitor reacts too slowly to stay, and on SiO₂ it stays. On TiN(100) the inhibitor would react in about 10^2.2 s, so a longer dose or a slightly lower barrier would leave some of it. On SiO₂ one more molecule would still lower the free energy, by about 0.7 eV, so a real layer may be denser, and may block better.", "without the inhibitor": "By r²SCAN+rVV10, on TiN(100) the precursor is taken up by reacting (Ru(tmm)(CO)₃ → Ru(tmm)(CO)₂* + CO*), at about 10^3 s⁻¹, or at about 10^4 s⁻¹ if the product of another path (Ru(tmm)(CO)₃ → RuC₇H₆O₃*, with new covalent bonds), which can fall back, is used up at once. On SiO₂ the precursor is taken up by reacting (O–H* + Ru(tmm)(CO)₃ → O–Ru(CO)₃(tmm·H)*), at about 10^-4 s⁻¹. Its calculated uptake is at least tenfold faster on TiN(100) by all 3 methods."}}, "run_times": {"about": "Measured hours of all the calculations that this pair draws on, most of which other records share. A card is a GPU.", "programs": ["dft", "dft", "PET-MAD-S 1.6.0", "dft-python", "simple-dftd3 1.7"], "r²SCAN+rVV10": {"core_hours": 1733.06}, "rev-vdW-DF2": {"core_hours": 104.61}, "optB88-vdW": {"core_hours": 120.11}, "HSE06-D3(BJ)": {"core_hours": 64.27, "card_hours": 0.08}, "ωB97M-V": {"core_hours": 231.97, "card_hours": 0.18}, "searches, and other runs": {"core_hours": 572.97, "card_hours": 0.25}}}